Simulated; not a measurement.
{"property": "core-level binding energies and their shifts (XPS)", "surface": "α-cristobalite SiO₂(101) with 4.9 single silanols per nm²", "species": "What this step leaves on the surface.", "step": "Co-reactant's ligand exchange, on α-cristobalite SiO₂(101) with 4.9 single silanols per nm²: first SiCl₄ binds at O–H and loses Cl as HCl; and in this step NH₃ replaces the grafted group's Cl with NH₂, releasing HCl", "equation": "O–SiCl₃* + NH₃ → O–SiCl₂(NH₂)* + HCl", "notation": "A star marks what is bound to the surface. The atoms before a grafted atom count the surface's hydrogens that its ligands have taken, and it may be bonded to more.", "molecules": ["SiCl₄, silicon tetrachloride", "NH₃, ammonia", "HCl, hydrogen chloride"], "structure_from": "r²SCAN+rVV10 in our DFT code relaxed it, after a search with a learned potential. In that functional the step's energy is -0.05 eV, where a negative one is downhill. That doesn't show that the step occurs, and the product may have lower forms.", "series": ["Core levels after a step on several surfaces: first SiCl₄ binds at X–H and loses Cl as HCl; and in this step NH₃ replaces the grafted group's Cl with NH₂, releasing HCl, changing the surface", "Core levels after a step on α-cristobalite SiO₂(101) with 4.9 single silanols per nm²: first MCl₄ binds at O–H and loses Cl as HCl; and in this step NH₃ replaces the grafted group's Cl with NH₂, releasing HCl, changing the central atom M", "Core levels after a step on α-cristobalite SiO₂(101) with 4.9 single silanols per nm²: first SiL₄ binds at O–H and loses L as HL; and in this step NH₃ replaces the grafted group's L with NH₂, releasing HL, changing the ligand L", "Core levels after a step on α-cristobalite SiO₂(101) with 4.9 single silanols per nm²: first a precursor of Si binds at O–H and loses Cl as HCl; and in this step NH₃ replaces the grafted group's Cl with NH₂, releasing HCl, changing the rest of the precursor", "Core levels after a step on α-cristobalite SiO₂(101) with 4.9 single silanols per nm²: first SiCl₄ binds at O–H and loses Cl as HCl; and in this step HY replaces the grafted group's Cl with Y, releasing HCl, changing the molecule HY"], "slab": "The slab was cut from the bulk crystal, with two sheets of tetrahedra. Its lowest layers are held at the bulk's places, and their cut bonds are capped with H. Its top was annealed with the learned potential PET-MAD-S 1.6, and r²SCAN+rVV10 then chose among several forms. Here its cell has 64 O, 33 Si, 17 H, 2 Cl and N in all, on 1.63 nm², which makes 0.61 of the added species per nm².", "definition": "A binding energy is the energy that takes one electron out of that atom's core shell, with the other electrons relaxed and the nuclei held, as in the main line of an X-ray photoelectron spectrum (XPS). It counts from the clean face's vacuum level, with the substrate's own lines held where they are on the clean face, as spectra are aligned in practice. A measured spectrum counts from the sample's Fermi level, and so lies several eV lower, so it's the distances between the lines here, the substrate's included, that compare with one. A shift is this line less the other, so that a positive one is a higher binding energy. Its initial-state part is the change in the depth of the shell's Kohn–Sham level without a hole, and its final-state part is the rest, which is negative where the hole is better screened. Satellites, multiplets and vibrations are left out.", "method": "Plane-wave PAW DFT in VASP 6.6.1, in r²SCAN, HSE06 and PBEsol, all on that one structure, with a cutoff of 450 eV, real-space projectors, Gaussian smearing of 0.05 eV, the Γ point, and the Coulomb kernel cut off across the vacuum. The PAW files are O, Si_GW, H, Cl_GW and N_GW. Each energy is the difference of two self-consistent total energies, with and without the hole (ΔSCF). The hole is spherical and has no spin, and the rest of the core is frozen. The runs have no spin. The electron leaves the slab. Our own classical correction turns the thin slab, with a hole in every cell, into a thick solid with one hole. It treats the hole as a charge in a layered dielectric (after Komsa and Pasquarello, Phys. Rev. Lett. 110, 095505, 2013), whose permittivity is the slab's own answer to a field in r²SCAN. With a hole the bands' fillings are held, with few or no empty bands, so VASP's warnings of too few bands and of their order are expected. The energy is minimised until a step gains under 3 meV, or for at most 16 steps (twice, if those still gain over 30), in PBEsol from the ground state's orbitals, and then in each other functional from the last one's. That aims at the state which grows out of the ground state, though where the hole pulls an empty level down, electrons can drift into it. Charges are Bader's, from critic2, and count the hole's own. They're only a rough guide to a shift, since a hole makes its atom's basin swell, and the border between two atoms of one element moves easily. So a species' gain of Bader electrons overstates what the hole draws from the slab, most of all where its atom is bonded to the surface. A bond here is a distance within about 0.4 Å of the sum of two covalent radii. For H that is 0.3 Å, so a line's fragment may be named without an H that bridges to the surface.", "scale": "The calculation gives only differences, so each functional is made to match one measured line of each element, which no shift depends on: Si 2p3/2 at 107.1 eV in SiH4 gas (our estimate from the 107.3 eV that Ozaki et al., 2016 give for Si 2p, which we take for the doublet's centre); Cl 2p3/2 at 207.39 eV in HCl gas (as given by Beach, 1985); N 1s at 405.52 eV in NH3 gas (as given by Jana and Herbert, 2023); O 1s at 539.9 eV in H2O gas (as given by Ozaki et al., 2016).", "known_errors": "Our lab check was on OH, water and small molecules on oxides, half of them on TiO₂. r²SCAN missed 14 measured shifts between two lines of one element in one sample by 0.30 eV on average, or 11% of their mean size (HSE06 by 0.31 eV and PBEsol by 0.29 eV), and by 1.1 at most, and had the right sign in 14 of the 14 of 0.2 eV or more. It missed 4 distances between lines of unlike elements by 0.34 eV on average, or 0.16% (HSE06 by 0.26 eV and PBEsol by 0.53 eV), and by 0.5 at most. That met our own marks. It had no case like this one, with such a species on this sort of substrate, so these values' errors may be larger. On the molecules by which we chose the PAW files, r²SCAN's shifts differed on average from those of all-electron PySCF, whose whole core relaxes, by 0.18 eV for Si (7%; 6 molecules; 0.11 eV in the final-state part alone), 0.09 eV for Cl (3%; 7 molecules; 0.03 eV in the final-state part alone), 0.04 eV for N (1%; 8 molecules; 0.02 eV in the final-state part alone) and 0.03 eV for O (2%; 8 molecules; 0.05 eV in the final-state part alone). In tests on a few insulators and semiconductors, a line moved by 0.03 eV on average and 0.16 at most with the holes twice as far apart, at the same coverage (21 holes, in PBEsol); by 0.03 eV on average and 0.10 at most with a thicker slab (9 holes, in PBEsol); by 0.01 eV on average and 0.08 at most with a finer k-mesh (15 holes, in PBEsol); by 0.03 eV on average and 0.13 at most with a cutoff of 600 eV and exact projectors (9 holes, in r²SCAN). Between our thin slabs of one compound, the distance of the substrate's own lines from each other varies by up to about 0.4 eV (0.7 in SrTiO₃). No shift of a surface species from a free molecule was checked against measurements, and such a one also has the error of the face's vacuum level. The lines are for this coverage, and include the field of the species in the other cells. In three PBEsol tests outside metals, a quarter of the coverage moved a line by 0.14 to 0.37 eV, or 14 to 27% of the species' change to the vacuum level. A line also depends on its structure: bonds 0.02 Å shorter moved one molecule's Hf 4f by 0.22 eV.", "substrate": {"about": "Its own lines are of a hole on one atom near the clean slab's middle, which is only 4 Å under its outermost atoms, moved by their initial-state shifts to the mean of that element's atoms there.", "binding_energy_eV": {"Si 2p3/2": {"r²SCAN": 108.64, "HSE06": 108.69, "PBEsol": 108.4}, "O 1s": {"r²SCAN": 537.97, "HSE06": 537.95, "PBEsol": 537.94}}, "electronic_permittivity_in_the_slab's_middle_in_r²SCAN": 2.2, "change_of_the_vacuum_level_from_the_clean_face's_in_r²SCAN_eV": -0.18}, "lines": [{"line": "Si 2p3/2", "atom": "Si1", "which_is": "Si in Cl2H2NSi, bonded to N and 2 Cl, and to O of the surface", "atoms_like_it_with_itself": 1, "bond_lengths_ang": {"N": [1.71], "Cl": [2.03, 2.04], "surface O": [1.6]}, "height_over_the_clean_face's_outermost_heavy_atom_ang": 1.2, "binding_energy_eV": {"r²SCAN": 108.98, "HSE06": 109.04, "PBEsol": 108.76}, "shifts": [{"from": "the substrate's own line", "eV": {"r²SCAN": 0.34, "HSE06": 0.35, "PBEsol": 0.36}, "initial-state_part_in_r²SCAN_eV": 0.56, "final-state_part_in_r²SCAN_eV": -0.22}, {"from": "free SiCl4's Si bonded to 4 Cl", "eV": {"r²SCAN": -1.22, "HSE06": -1.24, "PBEsol": -1.23}, "initial-state_part_in_r²SCAN_eV": -0.88, "final-state_part_in_r²SCAN_eV": -0.34}], "in_r²SCAN": {"bader_charge_without_and_with_the_hole_e": [3.05, 2.86], "species'_gain_of_bader_electrons_with_the_hole": 0.23, "correction_for_the_hole's_images_already_included_eV": 2.21}}, {"line": "Cl 2p3/2", "atom": "Cl2", "which_is": "Cl in Cl2H2NSi, bonded to Si", "atoms_like_it_with_itself": 2, "bond_lengths_ang": {"Si": [2.04]}, "height_over_the_clean_face's_outermost_heavy_atom_ang": 1.9, "binding_energy_eV": {"r²SCAN": 205.85, "HSE06": 205.86, "PBEsol": 205.8}, "shifts": [{"from": "free SiCl4's Cl bonded to Si", "eV": {"r²SCAN": -0.86, "HSE06": -0.86, "PBEsol": -0.89}, "initial-state_part_in_r²SCAN_eV": -0.27, "final-state_part_in_r²SCAN_eV": -0.59}], "in_r²SCAN": {"bader_charge_without_and_with_the_hole_e": [-0.75, 0.03], "species'_gain_of_bader_electrons_with_the_hole": 0.1, "range_of_the_like_atoms'_initial-state_shifts_from_this_one_eV": [0.0, 0.1], "correction_for_the_hole's_images_already_included_eV": 2.24}}, {"line": "N 1s", "atom": "N3", "which_is": "N in Cl2H2NSi, bonded to 2 H and Si", "atoms_like_it_with_itself": 1, "bond_lengths_ang": {"H": [1.01, 1.02], "Si": [1.71]}, "hydrogen_bonds": ["accepted from O, 1.84 Å from the H", "donated to O, 2.17 Å from the H"], "height_over_the_clean_face's_outermost_heavy_atom_ang": 1.5, "binding_energy_eV": {"r²SCAN": 405.02, "HSE06": 405.07, "PBEsol": 405.03}, "shifts": [{"from": "free NH3's N bonded to 3 H", "eV": {"r²SCAN": -0.5, "HSE06": -0.45, "PBEsol": -0.49}, "initial-state_part_in_r²SCAN_eV": 1.3, "final-state_part_in_r²SCAN_eV": -1.8}], "in_r²SCAN": {"bader_charge_without_and_with_the_hole_e": [-1.65, -1.41], "species'_gain_of_bader_electrons_with_the_hole": 0.13, "correction_for_the_hole's_images_already_included_eV": 2.22}}, {"line": "O 1s", "atom": "O4", "which_is": "surface O bonded to Si, and to Si of the species", "atoms_like_it_with_itself": 1, "bond_lengths_ang": {"Si": [1.62], "species Si": [1.6]}, "height_over_the_clean_face's_outermost_heavy_atom_ang": -0.4, "binding_energy_eV": {"r²SCAN": 538.25, "HSE06": 538.21, "PBEsol": 538.22}, "shifts": [{"from": "the substrate's own line", "eV": {"r²SCAN": 0.28, "HSE06": 0.25, "PBEsol": 0.27}, "initial-state_part_in_r²SCAN_eV": 0.3, "final-state_part_in_r²SCAN_eV": -0.02}], "in_r²SCAN": {"bader_charge_without_and_with_the_hole_e": [-1.63, -0.91], "correction_for_the_hole's_images_already_included_eV": 2.08}}], "agreement_of_the_functionals": {"shifts_whose_sign_they_agree_on": 5, "shifts_whose_sign_they_disagree_on": 0, "their_mean_span": "0.03 eV, or 4% of the shifts' mean size"}, "clean_face's_top_atoms'_binding_energies_in_r²SCAN_eV": ["O bonded to H and Si, 0.3 Å deep: 538.52", "Si bonded to 4 O, 1.4 Å deep: 108.74", "O bonded to 2 Si, 1.3 Å deep: 538.13", "Si bonded to 4 O, 1.8 Å deep: 108.64", "O bonded to 2 Si, 1.9 Å deep: 538.04", "Si bonded to 4 O, 2.3 Å deep: 108.73", "O bonded to 2 Si, 2.9 Å deep: 537.98", "Si bonded to 4 O, 2.9 Å deep: 108.63"], "structure": {"about": "In Å, with z along the outward normal. The atoms with lines are numbered, and the rest of the species and the slab's nearest atoms follow.", "cell_ang": [[12.857, 0.0, 0.0], [-2.052, 12.692, 0.0], [0.0, 0.0, 21.0]], "atoms": ["Si1 0.00 0.00 0.00", "Cl2 0.85 -1.72 0.70", "N3 0.94 1.40 0.28", "O4 -0.20 -0.14 -1.58", "Cl -1.80 0.28 0.91", "H 0.95 1.74 1.23", "H 1.90 1.30 -0.05", "Si -0.29 -0.83 -3.04", "H 0.08 2.73 -0.67", "O 3.39 0.16 -1.13", "O 0.30 0.24 -4.09", "O 0.58 -2.19 -3.06", "O -1.80 -1.26 -3.38", "H 3.40 -0.80 -1.06", "O -0.51 3.37 -1.13", "O 2.27 1.66 -2.95", "Si 3.61 0.82 -2.60", "Si 1.10 1.66 -4.06", "O -3.11 0.95 -3.08", "H -2.76 2.99 -1.17"]}, "run_times": ["the ground state of a slab in VASP, in PBEsol and then r²SCAN and then HSE06, with its answer to a field (117 atoms): 1,482 s on 16 vCPUs (AMD EPYC).", "a core hole of a slab in VASP, in PBEsol and then r²SCAN and then HSE06, 4 runs (117 atoms): 651 to 867 s each on 16 vCPUs (AMD EPYC)."]}